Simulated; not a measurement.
{"step": "the N vacancy + H₂ → 2 H on its cations, in a cell of charge +1", "site": "a vacancy of N", "place": "6.2 Å into the GaN from interface 1, GaN(1-100) under SiO₂", "stack": "SiO₂ on GaN(1-100)", "series": ["the reactions of one N vacancy (at N87, a vacancy of N) in a stack of SiO₂ on GaN(1-100), by the reagent", "the step the N vacancy + H₂ → 2 H on its cations, in a cell of charge +1, at the N vacancy of GaN in a stack of SiO₂ on GaN(1-100), by its depth at interface 1, GaN(1-100) under SiO₂"], "model": "The clean cell has 269 atoms and is 12.7 × 10.4 Å in the plane. It repeats 13 Å of GaN and 12 Å of amorphous SiO₂, with no vacuum. In the plane the GaN has r²SCAN's lattice constant (a = 3.184 Å). The film is one small, fully bonded network of about 2.2 g/cm³, which stands in for the glass. Each face has seven Ga–O and seven N–Si bonds to the film. The cell is one of 48 networks that were annealed by switching bonds under a model of springs, with four H atoms on chosen sorts of site. The learned potential PET-MAD relaxed the lowest, and r²SCAN chose among eight for a low energy, a clean gap, a small field in the channel and a usual density. The cell was aged until 47 anneals and pushes with PET-MAD proposed nothing that r²SCAN put 0.01 eV lower. r²SCAN then relaxed its atoms and its period. A real interface has many local structures, and this is only one.", "method": "Plane-wave PAW DFT in our DFT code, with waves that fade out about a cutoff of 510 eV and end at 561, the one k-point (¼, ¼, ¼) and 0.01 eV of Gaussian smearing. A model of springs sketched routes for this step, with its possible partners and the sides from which they meet. A learned potential followed those, and proposed 2 routes. The meta-GGA r²SCAN took a single point at each one's top, and relaxed the ends of each, with all atoms free in a fixed lattice. It ran a climbing-image nudged elastic band of five inner images on 2 of them, and the one with about the lowest top is given, with a preference for the named bonds and for low ends. The screened hybrid HSE06 then relaxed that route's ends and band again. The values in the double range-separated hybrid HISS are single points on HSE06's structures. A charge's periodic images are removed by this study's own solution of Komsa and Pasquarello's model for layered dielectrics. A band edge is the bulk's in the same functional, lined up by the potential in its layer. Every functional's start, top and end were solved with a search for lower electronic states. This is one step at one site of one model, and another mechanism can be lower. The energies have no vibrations, tunnelling or temperature.", "known_errors": "Against 10 measured activation energies of H₂'s reaction with dangling bonds and of the H's loss, with zero-point terms, HSE06 was 0.35 eV off on average (16% of their size). That missed our marks, but beat predicting no change between like cases. The others' mean misses were: HISS 0.36 eV (17%), r²SCAN 0.39 eV (18%). At the Si and Ge of a channel, its barriers counted from H₂ in the gas were on average 0.33 eV too low (21%), and its energies to free an H atom 0.48 eV too high (18%). Some of the measured barriers count from H₂ dissolved in the oxide, which could move that first error by 0.1 eV (6%) either way. Those are all in Si, SiGe, SiC or SiO₂, and no other material's, passivant's or step's energy was checked. In 162 cases drawn at random, a wider search from another seed found a top over 0.1 eV lower in r²SCAN for 11, by up to 1.05 eV (65% of its barrier). In 124 cases, VASP's r²SCAN barrier on the same structures differed by 0.01 eV on average (0.9%).", "notes": ["In HSE06 and r²SCAN the start lies under 0.03 eV below the top, and so is hardly a minimum."], "conventions": "The reaction energy is the end's less the start's. Each is this route's own local minimum, with the reactants or the products side by side, and their lowest form can lie well under it. Atoms keep their numbers in the clean stack, but for added ones and the site's own H, which follow those, and z runs across the layers. Each near atom is given in one periodic image, so a bond may cross the cell's edge. An IAO charge is an atom's charge in our DFT code's intrinsic atomic orbitals. This thin cell's gap is wider than the bulk's, so it can hold a carrier on atoms that it would leave in a thick layer.", "bonds_in_HSE06": {"broken": ["H270–H271"], "formed": ["Ga69–H271", "Ga78–H271", "Ga85–H270", "Ga99–H270"]}, "barrier_eV": {"HSE06": 0.02, "HISS": 0.04, "r²SCAN": 0.01}, "reverse_barrier_eV": {"HSE06": 1.93, "HISS": 2.15, "r²SCAN": 1.97}, "reaction_energy_eV": {"HSE06": -1.91, "HISS": -2.11, "r²SCAN": -1.96}, "agreement_of_the_functionals": {"spread_of_the_barrier": "0.03 eV, where HSE06's barrier is 0.02 eV", "all_give_the_reaction_energy_one_sign": true}, "paths": {"HSE06": {"distance_along_it_angstrom": [0.0, 0.54, 1.41, 2.29, 3.03, 3.4, 4.43], "uncorrected_energy_eV": [0.0, 0.02, -0.07, -1.27, -1.78, -1.73, -1.91], "lengths_angstrom": {"Ga69–H270": [2.56, 2.57, 2.56, 2.5, 2.33, 2.14, 2.64], "Ga69–H271": [2.18, 2.15, 2.1, 1.96, 1.86, 2.01, 1.74], "Ga78–H271": [2.99, 2.75, 2.34, 1.75, 1.66, 1.64, 1.69], "Ga85–H270": [2.19, 2.27, 2.42, 2.37, 2.16, 2.4, 1.8], "Ga99–H270": [2.54, 2.22, 1.71, 1.57, 1.62, 1.6, 1.71], "H270–H271": [0.77, 0.78, 0.87, 1.6, 1.84, 1.83, 1.87]}}, "r²SCAN": {"distance_along_it_angstrom": [0.0, 0.43, 1.56, 2.69, 3.58, 4.02, 5.06], "uncorrected_energy_eV": [0.0, 0.01, -0.32, -1.84, -1.76, -1.75, -1.96], "lengths_angstrom": {"Ga69–H270": [2.57, 2.57, 2.54, 2.47, 2.08, 2.14, 2.65], "Ga69–H271": [2.16, 2.13, 2.01, 1.81, 2.12, 2.0, 1.73], "Ga78–H271": [2.94, 2.76, 2.12, 1.66, 1.68, 1.63, 1.68], "Ga85–H270": [2.16, 2.23, 2.42, 2.04, 2.54, 2.4, 1.78], "Ga99–H270": [2.51, 2.27, 1.6, 1.63, 1.57, 1.59, 1.7], "H270–H271": [0.77, 0.78, 1.09, 1.83, 1.8, 1.83, 1.87]}}}, "hydrogen's_vibrations_in_r²SCAN": {"moving_atoms_with_all_others_held": ["H270", "H271"], "harmonic_modes_per_cm": {"start": [512, 669, 775, 912, 1012, 3625], "top": [215, 615, 772, 918, 1007, 3513], "end": [617, 715, 853, 1244, 1438, 1634]}, "note": "The top's unstable mode needs atoms that are held here, so it isn't among these, and the top's zero-point term keeps a mode too many.", "zero_point_energy_to_add_eV": {"barrier": {"H": -0.029, "D": -0.02}, "reverse_barrier": {"H": 0.033, "D": 0.024}, "reaction_energy": {"H": -0.062, "D": -0.044}}}, "rates": {"about": "Estimates as (kT/h) exp(−barrier/kT), with any zero-point term above, and with no entropy or tunnelling. They are for atoms that already lie as at that end, so the supply of a reactant isn't in them. A barrier under 0.15 eV has none, nor has a path with no top between its ends, or an end that is held or that lies over a dip. The isotope ratio is from the harmonic partition functions of the modes above. An error of 0.1 eV is a factor of 18 at 125 °C, and of 6 at 400 °C.", "reverse at 125 °C": {"log10_per_second": {"HSE06": -11.9, "HISS": -14.7, "r²SCAN": -12.4}, "spread_in_decades": 2.8, "rate_over_that_with_D_for_every_moving_H": 0.6}, "reverse at 400 °C": {"log10_per_second": {"HSE06": -1.5, "HISS": -3.2, "r²SCAN": -1.8}, "spread_in_decades": 1.7, "rate_over_that_with_D_for_every_moving_H": 0.7}}, "electrons_in_HSE06": {"gap of GaN, eV": 3.21, "start": {"iao_charges": {"H270": 0.01, "H271": 0.03, "Ga69": 0.64, "Ga85": 0.84, "Ga78": 0.54, "Ga99": 0.8}, "localised orbitals over the valence edge of GaN": [{"eV": 0.33, "spin": "both", "filling": 1.0, "largest_shares": {"Ga78": 0.18, "Ga69": 0.11, "H271": 0.11, "H270": 0.07}}, {"eV": 3.38, "spin": "both", "filling": 0.0, "largest_shares": {"Ga99": 0.17, "H271": 0.11, "Ga85": 0.08, "Ga78": 0.05}}]}, "top": {"iao_charges": {"H270": 0.0, "H271": 0.03, "Ga69": 0.62, "Ga85": 0.84, "Ga78": 0.5, "Ga99": 0.87}, "localised orbitals over the valence edge of GaN": [{"eV": 0.5, "spin": "both", "filling": 1.0, "largest_shares": {"Ga78": 0.19, "Ga69": 0.12, "H271": 0.11, "H270": 0.07}}, {"eV": 3.41, "spin": "both", "filling": 0.0, "largest_shares": {"Ga85": 0.12, "H271": 0.11, "Ga99": 0.07, "N76": 0.04}}]}, "end": {"iao_charges": {"H270": -0.18, "H271": -0.18, "Ga69": 0.81, "Ga85": 0.81, "Ga78": 0.8, "Ga99": 0.78}, "localised orbitals over the valence edge of GaN": [{"eV": 3.51, "spin": "both", "filling": 0.0, "largest_shares": {"H270": 0.08, "Ga85": 0.07, "Ga99": 0.05, "H271": 0.05}}]}}, "ends_in_HSE06": {"start": [{"atom": "H270", "bonds_angstrom": {"H271": 0.769}}, {"atom": "H271", "bonds_angstrom": {"H270": 0.769}}, {"atom": "Ga69", "bonds_angstrom": {"N52": 1.921, "N71": 1.935, "N88": 1.984}, "bond_angles_degrees": [108.2, 109.4, 112.6]}, {"atom": "Ga85", "bonds_angstrom": {"N76": 1.881, "N67": 1.899, "N98": 1.911}, "bond_angles_degrees": [115.6, 118.1, 118.5]}, {"atom": "Ga78", "bonds_angstrom": {"N64": 1.97, "N80": 1.982, "N96": 1.989}, "bond_angles_degrees": [104.9, 106.1, 107.5]}, {"atom": "Ga99", "bonds_angstrom": {"N100": 1.893, "N128": 1.894, "N119": 1.927}, "bond_angles_degrees": [113.3, 116.8, 116.9]}], "end": [{"atom": "H270", "bonds_angstrom": {"Ga99": 1.708, "Ga85": 1.797}, "bond_angles_degrees": [149.5]}, {"atom": "H271", "bonds_angstrom": {"Ga78": 1.685, "Ga69": 1.736}, "bond_angles_degrees": [153.3]}, {"atom": "Ga69", "bonds_angstrom": {"H271": 1.736, "N52": 1.901, "N71": 1.916, "N88": 1.939}, "bond_angles_degrees": [93.3, 95.8, 111.4, 114.2, 115.0, 125.4]}, {"atom": "Ga85", "bonds_angstrom": {"H270": 1.797, "N98": 1.909, "N67": 1.92, "N76": 1.925}, "bond_angles_degrees": [84.1, 108.1, 108.7, 116.4, 117.9, 120.3]}, {"atom": "Ga78", "bonds_angstrom": {"H271": 1.685, "N64": 1.907, "N80": 1.92, "N96": 1.933}, "bond_angles_degrees": [95.1, 95.5, 111.1, 113.7, 116.7, 123.3]}, {"atom": "Ga99", "bonds_angstrom": {"H270": 1.708, "N128": 1.912, "N119": 1.931, "N100": 1.941}, "bond_angles_degrees": [95.2, 99.5, 111.1, 113.9, 115.7, 120.2]}]}, "near_atoms_in_HSE06_angstrom": {"start": {"H271": [0.2, -0.18, 0.01], "H270": [0.78, -0.58, 0.32], "Ga85": [-0.67, -1.91, -0.64], "Ga99": [-0.6, 1.16, 1.55], "Ga69": [0.91, 1.11, -1.6], "N88": [2.49, 0.44, -0.61], "N98": [-0.67, -2.22, 1.24], "N119": [0.98, 0.43, 2.36], "Ga78": [-2.07, 1.01, -1.52], "Ga117": [0.94, -1.54, 2.17], "N67": [0.94, -2.21, -1.6], "Ga86": [2.53, -1.53, -0.65], "Ga105": [2.53, 1.06, 1.28], "N128": [-2.21, 0.39, 2.2], "N100": [-0.63, 3.03, 1.24], "N103": [2.51, -2.17, 1.19], "N71": [0.95, 3.04, -1.57], "N76": [-2.25, -2.22, -1.6], "N52": [0.93, 0.4, -3.39], "Ga81": [-0.63, 3.64, -0.62], "N96": [-3.73, 0.4, -0.62], "N80": [-2.2, 2.99, -1.55], "N64": [-2.19, 0.39, -3.39], "Ga113": [0.98, 3.63, 2.19], "Ga97": [-0.66, -4.19, 1.25], "Ga37": [-0.63, 1.02, -4.38], "Ga65": [0.96, -4.19, -1.58], "Ga143": [-2.22, 1.02, 4.05], "Ga122": [-2.25, 3.65, 2.16], "N83": [-0.64, -4.76, -0.61], "Ga74": [-2.25, -4.21, -1.56], "Ga38": [2.53, 1.05, -4.29], "Ga61": [-2.19, 3.6, -3.41], "Ga46": [-3.8, 0.99, -4.31]}, "top, those over 0.1 Å from the start": {"H271": [0.0, 0.0, 0.0], "H270": [0.52, -0.33, 0.48], "Ga99": [-0.56, 1.18, 1.69]}, "end, those over 0.1 Å from the start": {"H271": [-0.68, 0.89, -1.39], "H270": [-0.41, -0.09, 0.18], "Ga85": [-0.62, -1.73, -0.51], "Ga99": [-0.56, 0.99, 1.5], "Ga69": [1.02, 1.14, -1.68], "Ga78": [-2.31, 1.14, -1.72], "N100": [-0.62, 2.9, 1.2], "N76": [-2.19, -2.15, -1.55], "N64": [-2.24, 0.41, -3.48]}}, "other_routes_in_r²SCAN": ["Its top lies 0.11 eV over the given one's."], "run_times": ["r²SCAN relaxation in our DFT code (269 atoms): 61 s on 16 vCPUs (AMD EPYC).", "r²SCAN single point with a search for lower states in our DFT code, 4 runs (269 to 270 atoms): 144 to 600 s each on 16 vCPUs (AMD EPYC, Intel Xeon, Intel Xeon 6975P-C).", "sketches of the reaction's routes from a model of springs: 3 s on 2 vCPUs (AMD EPYC).", "searches for saddles and their ends with a learned potential, and not DFT (270 atoms): 17 s on one shared H100.", "r²SCAN single point in our DFT code, 2 runs (270 atoms): 52 to 99 s each on 16 vCPUs (AMD EPYC, Intel Xeon).", "r²SCAN relaxation of a reaction's end in our DFT code, 4 runs (270 atoms): 60 to 254 s each on 16 vCPUs (AMD EPYC, Intel Xeon).", "r²SCAN elastic band in our DFT code, 2 runs (270 atoms): 790 to 1,091 s each on 16 vCPUs (AMD EPYC).", "HSE06 relaxation in our DFT code (269 atoms): 459 s on 16 vCPUs (AMD EPYC).", "HSE06 single point with a search for lower states in our DFT code (269 atoms): 43 s on one H200.", "HSE06 relaxation of a reaction's end in our DFT code, 2 runs (270 atoms): 281 to 1,359 s each on 16 vCPUs (AMD EPYC, Intel Xeon).", "HSE06 elastic band in our DFT code (270 atoms): 4,341 s on 32 vCPUs (Intel Xeon).", "HSE06 single point with a search for lower states in our DFT code, 3 runs (270 atoms): 954 to 3,313 s each on 32 vCPUs (AMD EPYC, Intel Xeon).", "HISS single point with a search for lower states in our DFT code, 3 runs (270 atoms): 720 to 1,737 s each on 32 vCPUs (AMD EPYC, Intel Xeon).", "HISS single point with a search for lower states in our DFT code (269 atoms): 66 s on one H200.", "r²SCAN displacements of hydrogen in our DFT code, 3 runs (270 atoms): 364 to 628 s each on 16 vCPUs (AMD EPYC, Intel Xeon)."]}